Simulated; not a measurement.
{"formula": "ZnO", "crystal": "ZnO", "space_group": "P6_3mc", "property": "how much a point defect lowers the lattice thermal conductivity", "of": {"defect": "Ti on Zn's site", "site": "2b (0.3333, 0.6667, -0.0003)", "charge": 2, "unpaired_electrons": 0, "guest's_distance_from_that_site_in_r²SCAN_Å": 0.01, "masses_amu": {"Ti": 47.9, "Zn": 65.4}, "1e20_per_cm3_as_percent_of_the_atoms": 0.12}, "series": ["Defects on Zn's site in ZnO, at a charge of +2, as scatterers of heat", "Ti on Zn's site in ZnO, at each charge, as a scatterer of heat", "Ti on Zn's site in different crystals, at a charge of +2, as a scatterer of heat"], "method": {"programs": "VASP 6.6.1 for the forces, phono3py 4.13 for three-phonon scattering and the Boltzmann equation, FourPhonon 1.3 for four-phonon scattering, and our own scripts for the sum over the three lowest branches, isotope scattering (by Tamura's formula), relaxations, force constants and T-matrix", "steps": ["The defect's spin and starting structure were taken from a separate search of ours in VASP, among several structures. By that search's energies in r²SCAN, set against HSE06's band edges, this is its stable charge for Fermi levels from 0 to 2.41 eV above the valence-band top, in a gap of 2.54 eV.", "It was relaxed in r²SCAN in supercells of 72 and 192 sites, and from r²SCAN's structure in HSE06 and in PBEsol in 72, each at that method's own lattice constants, in a uniform background charge. Since one k-point can distort a defect in the small supercell, r²SCAN relaxed it there with 3 symmetric ones, and the force that one alone then leaves was taken out of the other two methods' relaxations. Its distances and stretching constants are given for the large supercell in r²SCAN, and for the small one in the other two.", "In each of those, force constants were calculated for the guest and its first neighbours, and for any far-moved or spin-bearing atoms and their neighbours, by moves of ±0.02 Å, with symmetry used for equivalent atoms. In r²SCAN's small supercell that was done for the nearest 18 atoms, out to about the second neighbours, and every method takes the outer ones' part from there. HSE06 and PBEsol take the change from the small supercell to the large one from r²SCAN. Further out, to about 9 Å, the change in the force constants comes from the defect's strain and the pure crystal's third-order constants.", "Each phonon's rate of scattering is the T-matrix's, which holds to all orders for one defect in an endless crystal (after Mingo and others, 2010). It's averaged over the defect's orientations, multiplied by the concentration, and added to the phonon's other rates. A rate that is given for a frequency is a weighted mean over the phonons within about 12% of it, each scaled to it as the fourth power (or within about 20% and as the square, for the pure crystal's). So near a sharp resonance it can be far from the rate at that very frequency. Mass and bonds interfere, so their separate parts don't add up to the whole. A resonance here is a frequency at which one scattering channel's phase shift rises through an odd multiple of π/2, where that channel scatters as strongly as it can. It may be sharp or very broad, and is counted only if the shift goes on by at least 0.1π before it falls back. The shifts are found with the crystal's spectrum smoothed over about 0.2% of its highest frequency, so a resonance that needs a sharper feature of that spectrum, such as a flat band's edge, isn't counted. In 200 tests on coarser grids of frequencies and wavevectors, 96% gave the same result within 3%. In the others the lowest resonance moved by up to 60%, or was found on only one grid.", "The pure crystal was relaxed in each method, at 0 K and with no thermal expansion. HSE06's was relaxed in r²SCAN with the hybrid's change in the forces and stress added, as found in a supercell of 72 atoms.", "Its harmonic force constants come from moving each atom by ±0.02 Å, in r²SCAN in a supercell of 192 atoms. HSE06's and PBEsol's are those, plus the method's own difference from r²SCAN in 72 atoms. Each supercell has one k-point, away from Γ, and a cutoff of 420 eV. The dipoles' long-range part has VASP's Born charges in PBEsol, and the electronic permittivity in r²SCAN from our DFT code. It's multiplied by 1.09 in HSE06 and 0.88 in PBEsol, as fitted to their distant force constants.", "Its third- and fourth-order constants were fitted to the forces in small, randomly shaken supercells, in r²SCAN and in PBEsol. HSE06 has no fit of its own. It takes r²SCAN's, with the third order multiplied by 0.94, the ratio of the two methods' cubic forces in one shaken supercell.", "The conductivity is the lattice's alone, with three-phonon, four-phonon and natural isotope scattering, and is a mean over directions unless one is named. Relaxation times were summed over a mesh of 10,625 wavevectors, except in the three lowest branches, which our own script summed over 6,000 distinct ones that crowd towards Γ. There the three- and four-phonon rates are interpolated, with the three-phonon ones near Γ calculated on meshes two and four times as fine. For longer waves than were calculated, both are taken to fall as the square of the frequency. What the full solution of the Boltzmann equation adds to the relaxation times' result was taken from a mesh of 2,025 wavevectors, and the tunnelling between branches was added."], "known_error": "This method missed our pass mark against measurements at 300 K. For 11 impurities that give few free carriers, r²SCAN's added thermal resistivity is typically off by a factor of 1.6, either way, where the mark was 1.5. The worst three are off by 2.5 to 3, and the conductivity itself typically by 22%. Of 21 pairs of their samples that differ clearly, 15 are in the right order. A twelfth impurity gave no result. No oxide is in that check. It's much worse for dopants that give free carriers. For five in Si, 3C-SiC and GaN, the measured added resistivity is typically four times r²SCAN's, and can be far more, probably because the carriers' own scattering is left out. So these values aren't those of a crystal with that many free carriers. The change in the force constants is cut off beyond the nearest atoms, in every method alike. Against r²SCAN's own forces for a frozen sound wave, on ten dopants, that put the bonds' part of the scattering off by about 10% in the middle of the acoustic band, and by a typical factor of 1.5 (2.7 at worst) at the lowest frequencies tested, either way. Against published calculations of 12 defects, r²SCAN's added resistivity is within 40% for nine. For three shallow dopants it's about two to four times smaller than theirs, which we haven't explained."}, "results": {"r²SCAN": {"mean_conductivity_at_300_K_without_free_carriers_W_per_m_K": {"pure": 45.6, "1e17 per cm³": 45.6, "1e18 per cm³": 45.4, "1e19 per cm³": 43.9, "1e20 per cm³": 34.4, "1e21 per cm³": 15.8}, "defects_per_cm3_that_lower_it_by": {"a tenth": 3e+19, "half": 4.1e+20}, "with_1e20_defects_per_cm3": {"fall_at_300_K_percent": 25, "added_thermal_resistivity_at_300_K_m_K_per_kW": 7.2, "conductivity_at_300_K_with_part_of_the_scattering_W_per_m_K": {"the change of mass alone": 44.5, "the change of the bonds alone": 34.5}, "other_conductivities_W_per_m_K": {"across c, at 300 K": {"pure": 44.1, "with_defects": 33.7}, "along c, at 300 K": {"pure": 48.6, "with_defects": 35.6}, "at 200 K": {"pure": 77.9, "with_defects": 51.9}, "at 400 K": {"pure": 31.5, "with_defects": 25.5}, "at 600 K": {"pure": 18.9, "with_defects": 16.4}, "with boundaries that limit free paths to 20 nm, at 300 K": {"pure": 11.0, "with_defects": 9.33}, "with boundaries that limit free paths to 100 nm, at 300 K": {"pure": 22.2, "with_defects": 17.3}, "with boundaries that limit free paths to 1000 nm, at 300 K": {"pure": 36.3, "with_defects": 27.2}}, "below_which_half_of_the_heat_is_carried_by_relaxation_times_at_300_K": {"frequency_THz": {"pure": 2.4}, "free_path_nm": {"pure": 98}}, "mean_scattering_rates_of_phonons_at_300_K_per_ns": {"1.5 THz": {"by_the_defects": 1.4, "by_their_mass_alone": 0.066, "by_their_bonds_alone": 1.4, "in_the_pure_crystal": 14}, "2 THz": {"by_the_defects": 4.4, "by_their_mass_alone": 0.22, "by_their_bonds_alone": 4.5, "in_the_pure_crystal": 22}, "3 THz": {"by_the_defects": 40, "by_their_mass_alone": 2.8, "by_their_bonds_alone": 39, "in_the_pure_crystal": 72}, "4 THz": {"by_the_defects": 53, "by_their_mass_alone": 6.2, "by_their_bonds_alone": 48, "in_the_pure_crystal": 120}}}, "lowest_resonance": "none up to 5.8 THz, below which over 90% of the pure crystal's heat is carried", "the_guest's_neighbours": [{"to": "4 O", "distance_Å": 1.85, "stretching_constant_eV_per_Å2": 16.3}], "Zn's_neighbours_in_the_pure_crystal": [{"to": "3 O", "distance_Å": 1.97, "stretching_constant_eV_per_Å2": 6.0}, {"to": "1 O", "distance_Å": 1.98, "stretching_constant_eV_per_Å2": 5.6}], "principal_stiffnesses_against_moving_that_atom_alone_eV_per_Å2": {"Ti": [30.4, 32.7, 32.7], "Zn in the pure crystal": [10.8, 11.5, 11.5]}}, "HSE06": {"mean_conductivity_at_300_K_without_free_carriers_W_per_m_K": {"pure": 51.5, "1e17 per cm³": 51.5, "1e18 per cm³": 51.3, "1e19 per cm³": 49.6, "1e20 per cm³": 38.8, "1e21 per cm³": 18.6}, "defects_per_cm3_that_lower_it_by": {"a tenth": 2.9e+19, "half": 4.3e+20}, "with_1e20_defects_per_cm3": {"fall_at_300_K_percent": 25, "added_thermal_resistivity_at_300_K_m_K_per_kW": 6.4, "conductivity_at_300_K_with_part_of_the_scattering_W_per_m_K": {"the change of mass alone": 50.4, "the change of the bonds alone": 38.8}, "other_conductivities_W_per_m_K": {"across c, at 300 K": {"pure": 50.4, "with_defects": 38.6}, "along c, at 300 K": {"pure": 53.7, "with_defects": 39.3}, "at 200 K": {"pure": 88.8, "with_defects": 59.5}, "at 400 K": {"pure": 35.4, "with_defects": 28.6}, "at 600 K": {"pure": 21.1, "with_defects": 18.3}, "with boundaries that limit free paths to 20 nm, at 300 K": {"pure": 11.0, "with_defects": 9.21}, "with boundaries that limit free paths to 100 nm, at 300 K": {"pure": 22.6, "with_defects": 17.4}, "with boundaries that limit free paths to 1000 nm, at 300 K": {"pure": 39.1, "with_defects": 29.0}}, "below_which_half_of_the_heat_is_carried_by_relaxation_times_at_300_K": {"frequency_THz": {"pure": 2.3}, "free_path_nm": {"pure": 140}}, "mean_scattering_rates_of_phonons_at_300_K_per_ns": {"1.5 THz": {"by_the_defects": 1.2, "by_their_mass_alone": 0.058, "by_their_bonds_alone": 1.2, "in_the_pure_crystal": 11}, "2 THz": {"by_the_defects": 3.8, "by_their_mass_alone": 0.19, "by_their_bonds_alone": 3.9, "in_the_pure_crystal": 18}, "3 THz": {"by_the_defects": 39, "by_their_mass_alone": 2.1, "by_their_bonds_alone": 39, "in_the_pure_crystal": 66}, "4 THz": {"by_the_defects": 59, "by_their_mass_alone": 5.8, "by_their_bonds_alone": 55, "in_the_pure_crystal": 130}}}, "lowest_resonance": "none up to 5.7 THz, below which over 90% of the pure crystal's heat is carried", "the_guest's_neighbours": [{"to": "4 O", "distance_Å": 1.84, "stretching_constant_eV_per_Å2": 15.9}], "Zn's_neighbours_in_the_pure_crystal": [{"to": "3 O", "distance_Å": 1.98, "stretching_constant_eV_per_Å2": 5.6}, {"to": "1 O", "distance_Å": 1.99, "stretching_constant_eV_per_Å2": 5.2}], "principal_stiffnesses_against_moving_that_atom_alone_eV_per_Å2": {"Ti": [31.1, 33.6, 33.6], "Zn in the pure crystal": [10.6, 11.4, 11.4]}}, "PBEsol": {"mean_conductivity_at_300_K_without_free_carriers_W_per_m_K": {"pure": 44.0, "1e17 per cm³": 43.9, "1e18 per cm³": 43.8, "1e19 per cm³": 42.4, "1e20 per cm³": 33.4, "1e21 per cm³": 15.7}, "defects_per_cm3_that_lower_it_by": {"a tenth": 3.1e+19, "half": 4.3e+20}, "with_1e20_defects_per_cm3": {"fall_at_300_K_percent": 24, "added_thermal_resistivity_at_300_K_m_K_per_kW": 7.2, "conductivity_at_300_K_with_part_of_the_scattering_W_per_m_K": {"the change of mass alone": 43.0, "the change of the bonds alone": 33.6}, "other_conductivities_W_per_m_K": {"across c, at 300 K": {"pure": 42.8, "with_defects": 33.0}, "along c, at 300 K": {"pure": 46.3, "with_defects": 34.3}, "at 200 K": {"pure": 75.2, "with_defects": 50.8}, "at 400 K": {"pure": 30.4, "with_defects": 24.7}, "at 600 K": {"pure": 17.9, "with_defects": 15.7}, "with boundaries that limit free paths to 20 nm, at 300 K": {"pure": 10.4, "with_defects": 8.75}, "with boundaries that limit free paths to 100 nm, at 300 K": {"pure": 20.8, "with_defects": 16.2}, "with boundaries that limit free paths to 1000 nm, at 300 K": {"pure": 34.5, "with_defects": 26.0}}, "below_which_half_of_the_heat_is_carried_by_relaxation_times_at_300_K": {"frequency_THz": {"pure": 2.2}, "free_path_nm": {"pure": 110}}, "mean_scattering_rates_of_phonons_at_300_K_per_ns": {"1.5 THz": {"by_the_defects": 1.4, "by_their_mass_alone": 0.07, "by_their_bonds_alone": 1.4, "in_the_pure_crystal": 13}, "2 THz": {"by_the_defects": 4.8, "by_their_mass_alone": 0.24, "by_their_bonds_alone": 4.9, "in_the_pure_crystal": 22}, "3 THz": {"by_the_defects": 41, "by_their_mass_alone": 3.1, "by_their_bonds_alone": 40, "in_the_pure_crystal": 77}, "4 THz": {"by_the_defects": 53, "by_their_mass_alone": 6.8, "by_their_bonds_alone": 47, "in_the_pure_crystal": 120}}}, "lowest_resonance": "none up to 5.6 THz, below which over 90% of the pure crystal's heat is carried", "the_guest's_neighbours": [{"to": "4 O", "distance_Å": 1.85, "stretching_constant_eV_per_Å2": 15.2}], "Zn's_neighbours_in_the_pure_crystal": [{"to": "4 O", "distance_Å": 1.97, "stretching_constant_eV_per_Å2": 5.6}], "principal_stiffnesses_against_moving_that_atom_alone_eV_per_Å2": {"Ti": [28.7, 30.8, 30.8], "Zn in the pure crystal": [10.4, 10.9, 10.9]}}}, "agreement": "At 300 K, 1e20 of these defects per cm³ lower the mean conductivity by 25% in r²SCAN, 25% in HSE06 and 24% in PBEsol. So the methods agree closely on the added resistivity, whose largest value is 1.13 times the smallest. Beside that of the Zn that it replaces, the guest's mean stiffness is 183% higher in r²SCAN, 193% higher in HSE06 and 182% higher in PBEsol. In every method the change of the bonds alone scatters more than that of mass. None of them has a resonance in the range that was searched.", "structure": {"host": {"cell_in_Å": {"r²SCAN": {"a": 3.241, "c": 5.22}, "HSE06": {"a": 3.255, "c": 5.244}, "PBEsol": {"a": 3.236, "c": 5.225}}, "sites_in_r²SCAN": [["Zn", "2b", 0.3333, 0.6667, -0.0003], ["O", "2b", 0.3333, 0.6667, 0.3793]], "starting_structure": "a measured one from the Crystallography Open Database"}, "the_guest's_place_in_r²SCAN_as_fractions_of_the_cell": [0.333, 0.666, 0.998], "nearby_atoms_in_r²SCAN_in_Å_from_the_guest_with_x_along_a_and_y_in_the_plane_of_a_and_b": [["Ti", 0.0, 0.0, 0.0], ["O", 0.0, 0.0, 1.85], ["O", 1.52, -0.88, -0.57], ["O", 0.0, 1.76, -0.57], ["O", -1.52, -0.88, -0.57], ["O", 0.0, 0.0, -3.17], ["Zn", 1.64, -0.95, -2.68], ["Zn", 0.0, 1.9, -2.68], ["Zn", -1.64, -0.95, -2.68], ["Zn", 1.68, -0.97, 2.66], ["Zn", 0.0, 1.94, 2.66], ["Zn", -1.68, -0.97, 2.66], ["Zn", -3.31, 0.03, 0.02], ["Zn", -1.63, -2.89, 0.02], ["Zn", -1.68, 2.86, 0.03], ["Zn", 1.63, -2.89, 0.03], ["Zn", 3.32, 0.03, 0.02], ["Zn", 1.69, 2.86, 0.03]]}, "notes": {"on all the methods": ["These values are for this defect alone, spread at random, with no clusters or precipitates. The higher concentrations may be far more than the crystal can dissolve.", "A charged defect comes with free carriers or with other defects that balance its charge, and their own scattering is left out, as is any heat that carriers conduct. For a shallow dopant, the free carriers can scatter more than the dopant does.", "The charge's pull on the ions is included only within the supercell. In 16 tests in r²SCAN, carrying it on to 11 Å by Coulomb's law typically raised the added resistivity by about 10% (from −4 to +21%), so it's probably a little low here, unless other charges screen that pull. The rates at the lowest frequencies typically rose by half, and at most nearly threefold, while some others fell. In 56 more tests it moved the lowest resonance by over 10% in about a tenth, and at most by a factor of two.", "Spin–orbit coupling is left out.", "In r²SCAN, the added resistivity at 1e20 per cm³ changes by 3.5% without the finest mesh of wavevectors, by relaxation times, and by 0.16% if the second neighbours' own force constants come from the strain alone.", "The pure crystal's own force constants and scattering rates were calculated once beforehand, in 715 core-hours, which the runs below leave out.", "VASP prints its BRMIX warning once in a charged cell's first, rough run, since that starts from neutral atoms' density. That one is harmless."]}, "run_times": ["r²SCAN relaxation in VASP, 3 runs (72 to 192 atoms): 1,110 to 3,295 s each on 32 vCPUs (AMD EPYC).", "r²SCAN relaxation in VASP (72 atoms): 171 s on 16 vCPUs (Intel Xeon).", "r²SCAN force constants in VASP, 2 runs (72 atoms): 1,865 to 2,832 s each on 16 vCPUs (Intel Xeon).", "the change in the force constants, and the supercell's stability, 8 runs: 1 to 3 s each on 4 vCPUs (AMD EPYC, Intel Xeon).", "r²SCAN force constants in VASP, 3 runs (192 atoms): 3,487 to 4,955 s each on 32 vCPUs (AMD EPYC, Intel Xeon).", "the T-matrix, and the Boltzmann equation in phono3py, 3 runs: 184 to 279 s each on 16 vCPUs (AMD EPYC, Intel Xeon).", "the scattering's phase shifts, for any resonances, 3 runs: 52 to 74 s each on 16 vCPUs (AMD EPYC).", "HSE06 relaxation in VASP (72 atoms): 958 s on 32 vCPUs (AMD EPYC).", "HSE06 force constants in VASP, 3 runs (72 atoms): 1,563 to 2,042 s each on 32 vCPUs (AMD EPYC, Intel Xeon).", "PBEsol relaxation in VASP (72 atoms): 169 s on 16 vCPUs (Intel Xeon).", "PBEsol force constants in VASP (72 atoms): 1,014 s on 16 vCPUs (AMD EPYC)."]}